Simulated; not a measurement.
{"formula": "Ag2CuF6", "space_group": "P2_1/c", "property": "magnetic ground state among collinear orders", "method": {"name": "r²SCAN", "program": "dft", "known_error": "On oxides and halides that come out as metals without a U in our tests, it told rightly whether a magnet has a net moment or is an antiferromagnet in 25 of 44, and gave moments to 32 of 38 that have no magnetic order. Its competing phases and elements may have used any of our builds. Put on one zero, their energies agreed within 0.13 meV per atom in nine of ten, but about one magnetic run in fifty ended in another state."}, "notes": ["The moments are spins alone, and a site's is that within a sphere whose radius is about 0.4 of its atom's shortest bond.", "A label such as F1 counts that element's sites, in the structure's order.", "Without a U, r²SCAN can turn an insulating oxide or halide with moments into a metal.", "r²SCAN can give a metal moments that are too large, or that the real one lacks, and can choose the wrong order."], "caution": "Some of these results are doubtful; see the notes after them.", "values": {"magnetic_order": "ferromagnetic", "kind_of_order_is_decided_in_this_method": false, "net_moment_μB_per_formula_unit": 3.0, "magnetisation_T": 0.27, "site_moments_μB": {"Ag": 0.39, "Cu": 1.13, "F1": 0.16, "F2": 0.17, "F3": 0.2}, "spin_polarisation_at_fermi_level_percent": -100, "whole_band_gap_of_the_insulating_spin_eV": 3.73, "list_of_orders": [{"order": "parallel spins", "energy_meV_per_magnetic_atom": 0}, {"order": "spins opposed in all of the Ag–Cu pairs at 3.23 Å, none at 3.42 Å, all of the Ag–Ag pairs at 3.58 Å, none of the Ag–Cu pairs at 4.05 Å and none of the Ag–Ag pairs at 4.19 Å", "energy_meV_per_magnetic_atom": 2.2}, {"order": "spins opposed in half of the Ag–Cu pairs at 3.23 Å, half at 3.42 Å, all of the Ag–Ag pairs at 3.58 Å, half of the Ag–Cu pairs at 4.05 Å and none of the Ag–Ag pairs at 4.19 Å", "energy_meV_per_magnetic_atom": 12.4}, {"order": "Ag opposed to Cu (spins opposed in all of the Ag–Cu pairs at 3.23 Å, all at 3.42 Å, none of the Ag–Ag pairs at 3.58 Å, all of the Ag–Cu pairs at 4.05 Å and none of the Ag–Ag pairs at 4.19 Å) (0.3 μB on Ag)", "energy_meV_per_magnetic_atom": 23}, {"order": "spins opposed in none of the Ag–Cu pairs at 3.23 Å, all at 3.42 Å, none of the Ag–Ag pairs at 3.58 Å, all of the Ag–Cu pairs at 4.05 Å and all of the Ag–Ag pairs at 4.19 Å (0.2 μB on Ag)", "energy_meV_per_magnetic_atom": 47}]}, "structure": {"cell": {"a": 5.53, "b": 5.458, "c": 10.322, "beta": 124.36}, "sites": [["Ag", "4e", 0.2705, 0.0788, 0.796], ["Cu", "2a", 0, 0, 0], ["F", "4e", -0.0129, 0.7596, 0.6199], ["F", "4e", 0.228, 0.684, 0.4509], ["F", "4e", 0.3542, 0.1212, 0.1863]], "relaxed_in": "r²SCAN", "starting_structure": "a calculated one from the Alexandria database"}, "ground_state": {"method": "r²SCAN", "program": "dft", "energy_above_hull_meV_per_atom": 47}, "notes_on_the_results": {"notes": ["By their coarse meshes of k-points, the list's energies can be several meV off.", "The polarisation is averaged over about 0.1 eV, and is negative since it favours the minority spin.", "The crystal's relaxation moved far from the starting structure.", "Another structure of this formula, one from OQMD in space group P4_2/mnm, lies 14 meV per atom below the crystal.", "The magnetic order is undecided, since the lowest states are too close to rank with confidence. One of them has opposed spins and no net moment, and the values are for another. The pairs that F bridges at over 140° are Ag–F–Cu at 4.05 Å (143°); and Ag–F–Ag at 4.19 Å (141°).", "This is the lowest state found from 25 collinear starts. The list's distances and energies, per Ag or Cu atom, are from rougher runs with fewer k-points, on the structure relaxed from parallel spins. With the two compared states relaxed and with the full k-points, the best other state lies 1.4 meV per Ag or Cu atom higher. The list leaves out further states, from +12.5 up.", "It is a half-metal, with its gap in the majority spin."]}}